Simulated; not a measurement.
{"formula": "La3As2O7Cl", "space_group": "P4_2/mnm", "property": "orbital make-up of the electronic states", "method": {"name": "r²SCAN, with Löwdin's projections of the states", "program": "our DFT code", "known_error": "In our tests on 61 crystals, our DFT code and VASP agreed within 0.05 eV on a centre and 1 point on a share nine times in ten, but another choice of orbitals often changes a share by 10 to 60% of itself, and typically moves a centre by 0.1 eV, or by 0.3 for an early metal's d and 0.7 for a metal's p."}, "notes": ["Our DFT code projects the states on free atoms' orbitals, made orthogonal by Löwdin's method, and our own script averages over energy, so counts and shares are approximate.", "A shell's centre is the mean energy of the middle 80% of its filled states, over all its element's atoms, and its marks are the means around their 10% and 90% points. Its count includes its share of the bonds, so a formally empty shell has one too.", "What a shell has below the lowest energy that is counted, as in the 2s bands of N, O and F, is left out, so its count can be short.", "Energies are from the valence-band top, and states are counted down to −12 eV, or −17 for As 4s. A shell may have gaps between its marks, so its centre is a mean and needn't be a level. Weight in a distant band can pull a mark far out, and the centre too.", "The shares of the highest filled and the lowest empty state are means over any states that are degenerate with them. Those within 0.3 eV can differ, since a flatter band nearby can outweigh that state.", "The rest of the states lies in shells that aren't named, such as most elements' outer s, or in no orbital, as between the atoms. Most metals' empty p shells aren't projected on, so their neighbours' counts and shares take in part of that weight.", "The d shell of La is wide enough to take in part of the neighbours' states, so its weight in the filled states can be too high.", "The f shell of La is empty in the free atom, so its count is mixed in from other states, and its weight in the filled states depends much on the projection.", "r²SCAN puts the empty f levels of La too low, so their share of the lowest empty states can be too high.", "The remaining notes are on the crystal's structure and ground state.", "The gap in r²SCAN is typically 20 to 30% too narrow, by our tests."], "structure": {"cell": {"a": 13.055, "c": 5.583}, "sites": [["La", "4f", 0.2326, 0.2326, 0], ["La", "8i", 0.051, 0.6369, 0], ["As", "8i", 0.2894, 0.5213, 0], ["O", "4d", 0, 0.5, 0.25], ["O", "8i", 0.2079, 0.4142, 0], ["O", "16k", 0.0862, 0.2769, 0.2633], ["Cl", "4g", 0.1674, 0.8326, 0]], "relaxed_in": "r²SCAN", "starting_structure": "a calculated one from the Materials Project"}, "values": {"filled_shells": {"La 5d": {"electrons_per_atom": 1.1, "centre_eV": -3.35, "lower_mark_eV": -5.2, "upper_mark_eV": -1.9}, "La 4f": {"electrons_per_atom": 0.2, "centre_eV": -2.45, "lower_mark_eV": -4.4, "upper_mark_eV": -1.5}, "As 4s": {"electrons_per_atom": 1.3, "centre_eV": -7.12, "lower_mark_eV": -9.7, "upper_mark_eV": -0.6}, "As 4p": {"electrons_per_atom": 1.8, "centre_eV": -3.83, "lower_mark_eV": -5.3, "upper_mark_eV": -0.7}, "O 2p": {"electrons_per_atom": 4.8, "centre_eV": -2.92, "lower_mark_eV": -5.4, "upper_mark_eV": -1.4}, "Cl 3p": {"electrons_per_atom": 5.5, "centre_eV": -2.99, "lower_mark_eV": -3.8, "upper_mark_eV": -2.1}}, "shares_within_0.3_eV_of_the_valence_band_top_percent": {"O 2p": 53, "As 4p": 22, "As 4s": 19, "La 5d": 2, "La 4f": 1, "the rest": 2}, "shares_within_0.3_eV_of_the_conduction_band_bottom_percent": {"As 4p": 36, "La 5d": 20, "La 4f": 16, "O 2p": 8, "Cl 3p": 1, "the rest": 19}, "shares_of_the_highest_filled_state_percent": {"O 2p": 53, "As 4p": 23, "As 4s": 20, "La 5d": 2, "La 4f": 1, "the rest": 2}, "shares_of_the_lowest_empty_state_percent": {"As 4p": 41, "La 5d": 25, "La 4f": 9, "O 2p": 8, "Cl 3p": 1, "the rest": 15}}, "ground_state": {"method": "r²SCAN", "program": "our DFT code", "energy_above_hull_meV_per_atom": 0, "magnetic_order": "none"}, "run_times": {"this_property": ["Our DFT code, r²SCAN single point with density of states (52 atoms, 45 k-points, 250-point k-mesh for the density of states): 3.4 min on 16 vCPUs (AMD EPYC)."]}}